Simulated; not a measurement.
{"formula": "La2RuIr3Si4", "space_group": "P-4m2", "property": "electric field gradients and quadrupole couplings", "method": {"name": "r²SCAN", "program": "dft", "known_error": "These runs use's own PAW data, which differ from the ground state's."}, "notes": ["The gradients are for atoms at rest. Vzz is the tensor's principal value of largest size. A coupling is the size of eQVzz/h, for the isotope's tabulated quadrupole moment Q (Stone, IAEA, INDC(NDS)-0833, 2021). A site's number counts its element's sites in the structure's order.", "Spin–orbit coupling is left out, which can move the gradients at and beside Ir. In our tests it moved some heavy elements' by next to nothing, and Bi's in Bi₂Se₃ by over half."], "caution": "Some of these results are doubtful; see the notes after them.", "values": {"sites": {"La": {"Vzz_1e21_V_per_m2": -9.54, "asymmetry": 0.09, "isotope": "139La", "quadrupole_coupling_size_MHz": 47.5, "highest_NQR_line_MHz": 10.2}, "Ru": {"Vzz_1e21_V_per_m2": 1.47, "asymmetry": 0.0, "isotope": "101Ru", "quadrupole_coupling_size_MHz": 16.3, "highest_NQR_line_MHz": 4.89}, "Ir1": {"Vzz_1e21_V_per_m2": 9.53, "asymmetry": 0.0, "Vzz_axis": "along c", "isotope": "191Ir", "quadrupole_coupling_size_MHz": 188, "highest_NQR_line_MHz": 94.1}, "Ir2": {"Vzz_1e21_V_per_m2": -9.3, "asymmetry": 0.0, "Vzz_axis": "along c", "isotope": "191Ir", "quadrupole_coupling_size_MHz": 184, "highest_NQR_line_MHz": 91.8}, "Ir3": {"Vzz_1e21_V_per_m2": -8.48, "asymmetry": 0.0, "Vzz_axis": "along c", "isotope": "191Ir", "quadrupole_coupling_size_MHz": 167, "highest_NQR_line_MHz": 83.7}, "Si1": {"Vzz_1e21_V_per_m2": 1.44, "asymmetry": 0.05}, "Si2": {"Vzz_1e21_V_per_m2": 2.87, "asymmetry": 0.26}}}, "structure": {"cell": {"a": 4.155, "c": 10.242}, "sites": [["La", "2g", 0, 0.5, 0.2473], ["Ru", "1a", 0, 0, 0], ["Ir", "1b", 0.5, 0.5, 0], ["Ir", "1c", 0.5, 0.5, 0.5], ["Ir", "1d", 0, 0, 0.5], ["Si", "2g", 0, 0.5, 0.6211], ["Si", "2g", 0, 0.5, 0.8852]], "relaxed_in": "r²SCAN", "starting_structure": "a guess, made by putting other elements into another crystal's structure, and relaxing or resizing it with learned potentials"}, "ground_state": {"method": "r²SCAN", "program": "dft", "energy_above_hull_meV_per_atom": 0, "magnetic_order": "none"}, "notes_on_the_results": {"notes": ["By Löwdin's projections in the DFT code, Ir1's d orbitals hold 8.07 electrons, and dxy + dx²−y² − (dxz + dyz)/2 − dz² is −0.13, with z along the axis of Vzz; Ir2's d orbitals hold 8.05 electrons, and dxy + dx²−y² − (dxz + dyz)/2 − dz² is −0.17, with z along the axis of Vzz; Ir3's d orbitals hold 8.05 electrons, and dxy + dx²−y² − (dxz + dyz)/2 − dz² is −0.17, with z along the axis of Vzz. These counts move charge from anions to cations, so they compare only between sites with like neighbours, and to about 0.03 electron. A positive imbalance makes Vzz more positive, but uneven p orbitals, which aren't counted, often outweigh it.", "The gradient at Ir1, Ir2 and Ir3 is less sure than the known error says.", "At La, Ru, Si1 and Si2, a coarser mesh of k-points may change the gradient by up to a quarter, or by 0.04 × 10²¹ V/m² where it is small."]}, "run_times": {"this_property": ["r²SCAN single point with electric field gradients (10 atoms, 2,250 k-points): 3.2 min on 4 vCPUs (Intel Xeon).", "r²SCAN single point with electric field gradients on a coarser k-mesh as a check (10 atoms, 1,024 k-points): 67 s on 4 vCPUs (Intel Xeon).", "r²SCAN single point (10 atoms, 486 k-points): 38 s on 4 vCPUs (AMD EPYC).", "Together these used 20 vCPU-minutes."]}}